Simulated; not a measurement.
{"formula": "Sc2Mg2PdPt2Zn", "space_group": "P-4m2", "property": "surface energy and work function", "of": {"face": "(1 0 0)", "terminations": ["ScMgPdPt, with ScMgPtZn at 2.28 Å beneath it as cut", "ScMgPtZn, with ScMgPdPt at 2.28 Å beneath it as cut"]}, "method": {"name": "r²SCAN on a slab", "program": "dft", "known_error": "In our r²SCAN tests, work functions were 0.2 eV too low on average and up to 0.7 (37 faces of 16 crystals), and five elements' mean surface energies within 21% of measurement; compounds' are untested."}, "notes": ["The surface stress is rough: in our test on one face of a metal, it went from 0.8 to 1.9 N/m with the mesh and the thickness.", "The slab's two sides differ, so its energy and stress are their means, and any pair of numbers is in the order of the terminations.", "The slab is bare and stoichiometric. A learned potential (PET-OMat) chose its cut and starting positions, from which r²SCAN relaxed it, with its middle held. A reconstruction may have been missed, and no other thickness was tried.", "The values leave out spin–orbit coupling."], "values": {"mean_surface_energy_J_per_m2": 1.28, "work_function_eV": [3.88, 3.99], "mean_tensile_surface_stress_averaged_over_directions_N_per_m": 1.5, "outer_atoms_move_out_from_slab_middle_A": [{"Sc": 0.03, "Mg": 0.15, "Pd": -0.14, "Pt": -0.24}, {"Sc": -0.05, "Mg": 0.07, "Pt": -0.18, "Zn": 0.05}]}, "structure": {"cell": {"a": 4.555, "c": 6.493}, "sites": [["Sc", "2g", 0, 0.5, 0.2454], ["Mg", "2g", 0, 0.5, 0.7507], ["Pd", "1a", 0, 0, 0], ["Pt", "1b", 0.5, 0.5, 0], ["Pt", "1d", 0, 0, 0.5], ["Zn", "1c", 0.5, 0.5, 0.5]], "relaxed_in": "r²SCAN", "starting_structure": "a calculated one from the Open Quantum Materials Database", "slab": {"atoms": 24, "thickness_A": 13.7, "surface_cell": {"a": 4.55, "b": 6.49, "gamma": 90.0}}}, "ground_state": {"method": "r²SCAN", "program": "dft", "energy_above_hull_meV_per_atom": 35, "magnetic_order": "none"}, "notes_on_the_results": {"notes": ["The cut breaks 13.5 Sc–Mg (3.22 Å), 6.8 Mg–Pt (2.79 to 2.80 Å), 6.8 Pd–Pt (3.22 Å), 6.8 Pt–Zn (3.22 Å), 6.8 Sc–Pt (2.78 to 2.81 Å), 3.4 Mg–Pd (2.79 Å), 3.4 Mg–Zn (2.80 Å), 3.4 Sc–Pd (2.78 Å) and 3.4 Sc–Zn (2.81 Å) bonds per nm², for the two new faces together."]}, "run_times": {"this_property": ["The learned potential PET-OMat, first guess at the structure, which DFT may not use (8 atoms): 8 s on 4 vCPUs (AMD EPYC).", "The learned potential PET-OMat, screening and relaxations of candidate slabs, 3 runs (at most 112 atoms): from 35 s (1 face) to 5.7 min (13 faces) on 16 vCPUs (AMD EPYC), summing to 7.3 min.", "r²SCAN relaxation in a fixed cell, 4 runs (cell with vacuum): from 16 s (16 atoms, 64 k-points, 4 steps) to 1.7 min (40 atoms, 24 k-points, 5 steps) on 16 vCPUs, summing to 3.9 min.", "r²SCAN single point, 5 runs: from 50 s (16 atoms, 144 k-points, cell with vacuum) to 2.1 min (40 atoms, 54 k-points, cell with vacuum) on 16 vCPUs, summing to 5.7 min.", "r²SCAN single point, 3 runs (8 atoms): from 51 s (1,440 k-points) to 3.8 min (1,566 k-points) on 4 vCPUs (Intel Xeon), summing to 6.0 min.", "Together these used 4.9 vCPU-hours.", "These runs were for 4 cuts of its faces together."]}}